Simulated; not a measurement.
{"formula": "Zn4OF6", "space_group": "P6_3mc", "property": "electric field gradients and quadrupole couplings", "method": {"name": "r²SCAN", "program": "dft", "known_error": "In our tests on 74 crystals, 83 quadrupole couplings of various elements lay typically 10% from the measured ones, and within 25% four times in five, though small ones can be far off."}, "notes": ["The gradients are for atoms at rest. Vzz is the tensor's principal value of largest size. A coupling is the size of eQVzz/h, for the isotope's tabulated quadrupole moment Q (Stone, IAEA, INDC(NDS)-0833, 2021). A site's number counts its element's sites in the structure's order.", "The remaining notes are on the crystal's structure and ground state.", "The gap of a halide in r²SCAN is typically 25 to 35% too narrow, by our tests."], "structure": {"cell": {"a": 7.05, "c": 5.285}, "sites": [["Zn", "2b", "1/3", "2/3", 0], ["Zn", "6c", 0.1838, 0.8162, 0.479], ["O", "2b", "1/3", "2/3", 0.3518], ["F", "6c", 0.1269, 0.8731, 0.0888], ["F", "6c", 0.4586, 0.5414, 0.7628]], "relaxed_in": "r²SCAN", "starting_structure": "a guess, made by putting other elements into another crystal's structure, and relaxing or resizing it with learned potentials"}, "values": {"sites": {"Zn1": {"Vzz_1e21_V_per_m2": -11.0, "asymmetry": 0.0, "Vzz_axis": "along c (towards a neighbouring O)", "isotope": "67Zn", "quadrupole_coupling_size_MHz": 32.5, "highest_NQR_line_MHz": 9.74}, "Zn2": {"Vzz_1e21_V_per_m2": -8.37, "asymmetry": 0.03, "Vzz_axis": "towards a neighbouring O", "isotope": "67Zn", "quadrupole_coupling_size_MHz": 24.7, "highest_NQR_line_MHz": 7.41}, "O": {"Vzz_1e21_V_per_m2": 1.15, "asymmetry": 0.0, "isotope": "17O", "quadrupole_coupling_size_MHz": 0.709, "highest_NQR_line_MHz": 0.213}, "F1": {"Vzz_1e21_V_per_m2": -7.32, "asymmetry": 0.75}, "F2": {"Vzz_1e21_V_per_m2": -3.36, "asymmetry": 0.64}}}, "ground_state": {"method": "r²SCAN", "program": "dft", "energy_above_hull_meV_per_atom": 94, "magnetic_order": "none"}, "notes_on_the_results": {"notes": ["The remaining notes are on the crystal's structure and ground state.", "Another structure of this formula, one built by analogy with a form of Cd₄OF₆, in space group P4_2/nmc, lies 53 meV per atom below the crystal."]}, "run_times": {"this_property": ["r²SCAN single point with electric field gradients (22 atoms, 189 k-points): 24 s on 4 vCPUs (AMD EPYC)."]}}